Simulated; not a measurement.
{"formula": "Mn2TiF8", "space_group": "C2/m", "property": "orbital make-up of the electronic states", "method": {"name": "r²SCAN+U (U = 1.7 eV on Mn and 1.4 eV on Ti), with Löwdin's projections of the states", "program": "our DFT code", "known_error": "In our tests on eleven compounds of Cr to Ni, VASP's U, which acts on other orbitals than our DFT code's, gave the d states 1 to 9 points more of the valence edge, in one made the lowest empty state another band's, and moved the d states' centre up by up to 0.4 eV and the anion's p down by up to 0.6 in the five where those were compared, while another choice of orbitals often changes a share by 10 to 60% of itself."}, "notes": ["Our DFT code projects the states on free atoms' orbitals, made orthogonal by Löwdin's method, and our own script averages over energy, so counts and shares are approximate.", "A shell's centre is the mean energy of the middle 80% of its filled states, over all its element's atoms, and its marks are the means around their 10% and 90% points. Its count includes its share of the bonds, so a formally empty shell has one too.", "What a shell has below the lowest energy that is counted, as in the 2s bands of N, O and F, is left out, so its count can be short.", "Energies are from the valence-band top, and states are counted down to −12 eV. A shell may have gaps between its marks, so its centre is a mean and needn't be a level. Weight in a distant band can pull a mark far out, and the centre too.", "The U lowers the filled states of the shell that it acts on and raises the empty ones, so these figures depend on its size.", "The shares of the highest filled and the lowest empty state are means over any states that are degenerate with them. Those within 0.3 eV can differ, since a flatter band nearby can outweigh that state.", "The rest of the states lies in shells that aren't named, such as most elements' outer s, or in no orbital, as between the atoms. Most metals' empty p shells aren't projected on, so their neighbours' counts and shares take in part of that weight.", "The remaining notes are on the crystal's structure and ground state.", "In our tests on five chlorides and bromides, the gap in r²SCAN with a U was up to 1.5 eV too narrow. We have tested no fluoride, whose gap may be several eV too narrow.", "r²SCAN+U can choose the wrong magnetic order, or give one to a crystal that really has none."], "structure": {"cell": {"a": 9.044, "b": 6.912, "c": 4.392, "beta": 104.69}, "sites": [["Mn", "4i", 0.3549, 0, 0.666], ["Ti", "2a", 0, 0, 0], ["F", "4i", 0.137, 0, 0.751], ["F", "4i", 0.4063, 0, 0.214], ["F", "8j", 0.1225, 0.1927, 0.247]], "relaxed_in": "r²SCAN+U (U = 1.7 eV on Mn and 1.4 eV on Ti)", "starting_structure": "a calculated one from the Alexandria database"}, "values": {"filled_shells": {"Mn 3d": {"electrons_per_atom": 5.1, "centre_eV": -1.56, "lower_mark_eV": -4.6, "upper_mark_eV": -0.3}, "Ti 3d": {"electrons_per_atom": 1.7, "centre_eV": -5.56, "lower_mark_eV": -6.5, "upper_mark_eV": -3.4}, "F 2p": {"electrons_per_atom": 5.6, "centre_eV": -4.17, "lower_mark_eV": -5.9, "upper_mark_eV": -2.5}}, "shares_within_0.3_eV_of_the_valence_band_top_percent": {"Mn 3d": 68, "F 2p": 29, "Ti 3d": 1, "the rest": 2}, "shares_within_0.3_eV_of_the_conduction_band_bottom_percent": {"Ti 3d": 82, "F 2p": 14, "Mn 3d": 1, "the rest": 3}, "shares_of_the_highest_filled_state_percent": {"Mn 3d": 65, "F 2p": 32, "Ti 3d": 1, "the rest": 2}, "shares_of_the_lowest_empty_state_percent": {"Ti 3d": 83, "F 2p": 12, "Mn 3d": 1, "the rest": 5}}, "ground_state": {"method": "r²SCAN+U", "program": "our DFT code", "energy_above_hull_meV_per_atom": 42, "magnetic_order": "antiferromagnetic"}, "run_times": {"this_property": ["Our DFT code, r²SCAN+U single point with density of states (22 atoms, 5×5×5 k-mesh, 11×11×11 k-mesh for the density of states, spin-polarised): 90 s on 16 vCPUs (AMD EPYC)."]}}